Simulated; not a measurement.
{"formula": "Rb3Tl3CaBr8", "space_group": "R-3m", "property": "spin–orbit splittings at the band edges", "method": {"name": "r²SCAN with spin–orbit coupling", "program": "dft", "known_error": "In our tests on 11 semiconductors with no atom heavier than tellurium, r²SCAN's split-off energies were typically 5% under the measured ones (in Carrier and Wei, arXiv:cond-mat/0403409), while its gaps are usually too narrow, and its spin splittings have had only one test against measurement (Sakano et al., arXiv:1205.3005)."}, "notes": ["The bands, and so the gap, were made self-consistent with spin–orbit coupling, with no atom moved.", "The crystal has an inversion, which with time reversal keeps every level twofold, so no band's spins are split.", "Coordinates of k are in the reciprocal axes of the conventional cell.", "The remaining notes are on the crystal's structure and ground state.", "Without spin–orbit coupling, the gap in r²SCAN+rVV10 of a halide of Tl or Pb is typically about 10% too narrow.", "With spin–orbit coupling a gap in r²SCAN+rVV10 is usually too narrow, so it needn't be nearer the real one than the gap without."], "structure": {"cell": {"a": 9.351, "c": 23.571}, "sites": [["Rb", "9d", 0.5, 0, 0.5], ["Tl", "9e", 0.5, 0, 0], ["Ca", "3a", 0, 0, 0], ["Br", "6c", 0, 0, 0.2522], ["Br", "18h", 0.1471, 0.8529, 0.0712]], "relaxed_in": "r²SCAN+rVV10", "starting_structure": "a calculated one from the Alexandria database"}, "values": {"r²SCAN_gap_without_the_coupling_eV": 3.94, "r²SCAN_gap_with_the_coupling_eV": 3.69, "valence_top_at": "zone-boundary point k = (0.5, 0, 0.5)", "conduction_bottom_at": "zone-boundary point k = (0, 0, 1.5)", "valence_spin_splitting_meV": 0, "valence_spin_splitting_coefficient_α_eV_Å": 0, "conduction_spin_splitting_meV": 0, "conduction_spin_splitting_coefficient_α_eV_Å": 0}, "ground_state": {"method": "r²SCAN+rVV10", "program": "dft", "energy_above_hull_meV_per_atom": 41, "magnetic_order": "none"}, "notes_on_the_results": {"notes": ["Without the coupling, the valence edge at the zone-boundary point k = (0.5, 0, 0.5) has three levels within 260 meV. With it, the second pair of levels there lies 48 meV lower than the first, and the third 274 meV lower. The closest fit to one threefold level has a split-off energy of 60 meV. That doesn't count as a value, since unrelated levels can fit an energy so far under their spread by chance.", "Without the coupling, the conduction edge isn't a threefold level that lies clear of the other bands, so it gets no split-off energy."]}, "run_times": {"this_property": ["r²SCAN single point, 2 runs (15 atoms): 15 s (16 k-points) and 23 s (4×4×4 k-mesh) on 4 vCPUs (Intel Xeon).", "r²SCAN single point with band energies, 2 runs (15 atoms, 16 k-points, bands at 26 k-points): 12 to 16 s each on 16 vCPUs (Intel Xeon).", "r²SCAN+SOC single point with band energies (15 atoms, 16 k-points, with a search for the band edges over many further k-points): 17 s on 16 vCPUs (Intel Xeon).", "Together these used 15 vCPU-minutes."]}}